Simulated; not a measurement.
{"formula": "ZnGa8", "space_group": "I4/mmm", "property": "plasma frequency and Fermi velocity", "method": {"name": "r²SCAN", "program": "The DFT code and BoltzTraP2 26.3.1", "known_error": "In our tests on 28 metals, its plasma frequencies missed the measured ones by 13% in the median and were mostly too high, most of all in the magnets Fe and FeSn, at 1.7 and 2.6 times the measured."}, "notes": ["The sums over the Fermi surface are at 300 K, without spin–orbit coupling. The plasma frequency is Drude's, unscreened. All electrons are taken to have one mean free path λ, which isn't calculated. Correlations that make electrons heavier are left out."], "caution": "Some of these results are doubtful; see the notes after them.", "structure": {"cell": {"a": 10.981, "c": 2.665}, "sites": [["Zn", "2a", 0, 0, 0], ["Ga", "8h", 0.3365, 0.3365, 0], ["Ga", "8i", 0.3314, 0, 0]], "relaxed_in": "r²SCAN", "starting_structure": "a calculated one from the Alexandria database"}, "values": {"plasma_frequency_eV": 11.28, "rms_fermi_velocity_1e5_m_per_s": 15.1, "resistivity_times_mean_free_path_1e-16_ohm_m2": 6.16, "lowest_plasma_frequency_eV": 10.46, "highest_plasma_frequency_eV": 12.76, "resistivity_times_mean_free_path_along_best_axis_1e-16_ohm_m2": 4.9, "resistivity_times_mean_free_path_along_worst_axis_1e-16_ohm_m2": 7.08}, "ground_state": {"method": "r²SCAN", "program": "dft", "energy_above_hull_meV_per_atom": 149, "magnetic_order": "none"}, "notes_on_the_results": {"notes": ["The plasma frequency is 10.46 eV in the ab plane and 12.76 along c, with a root mean square of 11.28. On their own k-mesh, these sums have 0.38 states per eV and atom at the Fermi level.", "The resistivity times λ is 7.08 × 10⁻¹⁶ Ω m² in the ab plane and 4.90 along c, with a harmonic mean of 6.16.", "A check of the slopes at some points suggests that the interpolation makes the plasma frequency about 3% too low.", "The remaining notes are on the crystal's structure and ground state.", "The crystal's relaxation moved far from the starting structure.", "Another structure of this formula, one from Alexandria in space group I4/mmm too but with its atoms arranged differently, lies 10 meV per atom below the crystal."]}, "run_times": {"this_property": ["r²SCAN single point with band energies (9 atoms, 375 k-points, bands at 78 k-points): 11 s on 4 vCPUs (Intel Xeon).", "r²SCAN single point with band energies, 23 runs (9 atoms, 375 k-points): from 6 s (bands at 320 k-points) to 54 s (bands at 1,733 k-points) on 16 vCPUs, summing to 8.9 min.", "BoltzTraP2, band interpolation and Boltzmann transport, 5 runs (9 atoms, 8 bands): from 12 s (165 irreducible k-points) to 45 s (2,280 irreducible k-points) on 4 vCPUs (Intel Xeon), summing to 1.8 min.", "BoltzTraP2, band interpolation and Boltzmann transport, 2 runs (9 atoms, 8 bands): 3.1 min (6,426 irreducible k-points) and 17 min (13,860 irreducible k-points) on 32 vCPUs.", "Together these used 13 vCPU-hours."]}}